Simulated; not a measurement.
{"material": "ScGa on BeTe(001)", "family": "metallic compounds on III–V and II–VI semiconductors", "design": {"semiconductor": "BeTe", "face": "(001)", "contact": "ScGa"}, "name": "ScGa on BeTe(001)", "semiconductor": "BeTe", "semiconductor_face": "(001)", "contact": "ScGa", "contact_structure": "relaxed from COD 2310243", "contact_space_group": "Cmcm", "spin": "none, so any magnetic order is left out", "terminating_element": null, "segregated_element": null, "method": "Periodic cells of alternating semiconductor and contact, each with two interfaces and its own orientation of the contact, which takes the strain. The learned potential PET-MAD chose each cell's endings and arrangement. Our DFT code then relaxed all but the semiconductor's middle in r²SCAN (PAW, 480 eV). A barrier joins r²SCAN's Fermi level to the bulk's HSE06 band edges through the electrostatic potential in that middle, with spin–orbit coupling in the valence edge. It and the interface energy are means of the cell's two interfaces. The interface energy is against the bulk semiconductor and the strained contact, whose strain energy is the learned potential's, at the chemical potentials given, which are in the middle of any range that is left free, and against the pure element for any added atoms. That with no reservoir has each cell at the potentials that favour it least, of those that the two crystals allow. A relaxation has settled once its forces are under 0.12 eV/Å and the next step promises under 0.03 eV, or once they are under 0.35 eV/Å and two steps have gained under 0.03 eV.", "check_against_measurements": {"summary": "This method failed its comparison with measurements on such contacts. Against 47 published barriers of cleanly laid contacts on III–V crystals, nearly all pure metals and two on an antimony-covered face, it was 0.30 eV off (root mean square), and 0.19 eV too low on average. The difference between two contacts on one crystal was 0.22 eV off, which is worse than the 0.17 eV of predicting none, though the difference between two semiconductors under one metal did beat that. These compounds, the ordered alloys and interface energies are unchecked. So these values are this method's, and aren't known to be a real contact's.", "properties": {}}, "notes": ["every interface is clean and at 0 K; the search lets the outer 3 to 4 Å of each crystal mix, which for a reactive metal can take up most or all of the contact, as that may be only 11 Å thick", "the search is short and can miss the lowest arrangement, and the barriers have no image lowering or band bending", "the k-mesh is shifted to leave out the zone's centre, so states at a band's very edge aren't sampled; a negative barrier means that the Fermi level lies in the band, and its size is rough", "VASP supplied the band edges' small steps from the k-mesh to the true extrema, and the spin–orbit shift", "the comparison with measurements above has no II–VI crystal; in a separate one, electron barriers on ZnS, ZnTe and CdTe were nearly 0.4 eV too low"], "caution": "Some of these results are doubtful; see the notes after them.", "electron_barrier_eV": 0.91, "hole_barrier_eV": 1.5, "hse06_band_gap_eV": 2.41, "interface_energy_J_per_m2": -0.45, "interface_energy_with_no_reservoir_J_per_m2": 0.31, "values_are": "means over the cells", "cells_without_a_result": 0, "barrier_standard_error_eV": 0.14, "barrier_standard_error_is": "from the 0.14 eV by which such a contact's cells usually scatter", "chemical_potentials_against_the_elements_eV": {"Be": -0.47, "Te": -0.47, "Sc": -0.7, "Ga": -0.7}, "cells": [{"contact_face": "(010)", "contact_strains_percent": [3.5, -1.1], "area_angstrom2": 64.1, "formula": "Be32Ga16Sc20Te39", "electron_barrier_eV": 0.91, "hole_barrier_eV": 1.5, "interface_energy_J_per_m2": -0.45, "rough_electron_barriers_at_the_semiconductors_upper_and_lower_faces_from_the_field_in_its_middle_eV": [0.85, 0.98], "k_mesh": [4, 4, 1], "largest_force_eV_per_angstrom": 0.073, "relaxation_settled": true, "thickest_mixed_layer_angstrom": 1.0, "contact_atoms": 36, "contact_atoms_over_3.6_angstrom_from_the_semiconductors": 21, "structure_from_the_learned_potential": {"lattice_angstrom": [[8.005, 0.0, 0.0], [0.0, 8.005, 0.0], [-2.003, -2.011, 37.331]], "species": ["Ga", "Ga", "Ga", "Ga", "Sc", "Sc", "Sc", "Sc", "Te", "Te", "Sc", "Sc", "Te", "Te", "Te", "Te", "Be", "Be", "Be", "Be", "Te", "Te", "Te", "Te", "Be", "Be", "Be", "Be", "Te", "Te", "Te", "Te", "Be", "Be", "Be", "Be", "Te", "Te", "Te", "Te", "Be", "Be", "Be", "Be", "Te", "Te", "Te", "Te", "Be", "Be", "Be", "Be", "Te", "Te", "Te", "Te", "Be", "Be", "Be", "Be", "Te", "Te", "Te", "Te", "Be", "Be", "Be", "Be", "Te", "Te", "Te", "Te", "Be", "Be", "Be", "Be", "Te", "Te", "Te", "Te", "Sc", "Sc", "Te", "Sc", "Sc", "Sc", "Sc", "Ga", "Ga", "Ga", "Ga", "Ga", "Ga", "Ga", "Ga", "Sc", "Sc", "Sc", "Sc", "Sc", "Sc", "Sc", "Sc", "Ga", "Ga", "Ga", "Ga"], "cartesian_positions_angstrom": [[2.001, 4.012, -15.926], [2.002, 7.973, -15.926], [6.009, 4.002, -15.199], [6.009, 7.99, -15.199], [3.881, 1.996, -14.716], [3.886, 5.998, -14.707], [0.124, 1.996, -14.729], [0.12, 5.998, -14.708], [2.006, 8.004, -13.388], [2.006, 4.001, -13.388], [6.005, 4.002, -12.391], [6.005, 8.005, -12.39], [7.862, 6.004, -11.369], [4.148, 6.003, -11.366], [7.863, 2.001, -11.369], [4.148, 2.001, -11.366], [2.001, 2.003, -10.0], [2.001, 6.006, -10.002], [6.006, 6.004, -9.783], [6.007, 2.001, -9.783], [2.004, 4.004, -8.59], [2.004, 8.006, -8.59], [6.006, 8.004, -8.411], [6.006, 4.001, -8.411], [3.971, 4.003, -7.066], [0.035, 4.003, -7.066], [3.971, 0.001, -7.067], [0.035, 0.0, -7.066], [3.985, 6.003, -5.672], [3.985, 2.001, -5.672], [0.02, 6.003, -5.671], [0.02, 2.0, -5.672], [6.004, 2.001, -4.245], [6.004, 6.004, -4.245], [2.001, 2.001, -4.245], [2.001, 6.004, -4.245], [6.004, 4.002, -2.83], [6.004, 8.005, -2.83], [2.001, 4.002, -2.83], [2.001, 8.005, -2.83], [0.0, 0.0, -1.415], [0.0, 4.002, -1.415], [4.002, 0.0, -1.415], [4.002, 4.002, -1.415], [0.0, 2.001, 0.0], [0.0, 6.004, 0.0], [4.002, 2.001, 0.0], [4.002, 6.004, 0.0], [2.001, 6.004, 1.415], [2.001, 2.001, 1.415], [6.004, 6.004, 1.415], [6.004, 2.001, 1.415], [2.001, 8.005, 2.83], [2.001, 4.002, 2.83], [6.004, 8.005, 2.83], [6.004, 4.002, 2.83], [4.002, 4.002, 4.245], [4.002, 0.0, 4.245], [8.005, 4.002, 4.245], [8.005, 0.0, 4.245], [3.993, 6.012, 5.673], [3.994, 1.99, 5.673], [0.007, 6.012, 5.673], [0.007, 1.99, 5.673], [6.001, 1.969, 7.044], [6.002, 6.036, 7.044], [1.999, 1.972, 7.081], [1.999, 6.033, 7.082], [6.002, 4.001, 8.399], [2.0, 4.0, 8.478], [6.0, -0.002, 8.532], [1.998, -0.001, 8.573], [7.955, 4.002, 9.821], [4.049, 4.002, 9.822], [7.978, 0.0, 9.941], [4.02, 0.0, 9.941], [4.062, 5.932, 11.355], [7.942, 5.932, 11.354], [7.942, 2.066, 11.356], [4.061, 2.066, 11.356], [2.0, 3.997, 12.164], [5.999, 3.999, 12.238], [1.999, 7.998, 13.222], [3.922, 6.069, 14.495], [0.07, 6.068, 14.484], [0.063, 1.903, 14.487], [3.932, 1.902, 14.498], [2.0, 3.983, 14.967], [6.002, 3.985, 14.975], [5.986, 7.982, 15.061], [1.998, 7.986, 15.763], [7.987, 3.985, 16.647], [7.848, 7.988, 16.834], [4.021, 3.986, 16.646], [4.138, 7.988, 16.872], [5.983, 2.054, 17.359], [5.984, 5.92, 17.361], [2.022, 2.13, 17.429], [2.021, 5.841, 17.43], [7.988, 3.984, 19.53], [8.006, 7.986, 19.581], [4.009, 3.985, 19.663], [4.009, 7.986, 19.705], [5.868, 1.991, 20.26], [5.869, 5.979, 20.262], [2.142, 1.985, 20.274], [2.142, 5.985, 20.274]]}, "structure_relaxed_in_r2scan": {"lattice_angstrom": [[8.005, 0.0, 0.0], [0.0, 8.005, 0.0], [-1.997, -2.013, 37.352]], "species": ["Ga", "Ga", "Ga", "Ga", "Sc", "Sc", "Sc", "Sc", "Te", "Te", "Sc", "Sc", "Te", "Te", "Te", "Te", "Be", "Be", "Be", "Be", "Te", "Te", "Te", "Te", "Be", "Be", "Be", "Be", "Te", "Te", "Te", "Te", "Be", "Be", "Be", "Be", "Te", "Te", "Te", "Te", "Be", "Be", "Be", "Be", "Te", "Te", "Te", "Te", "Be", "Be", "Be", "Be", "Te", "Te", "Te", "Te", "Be", "Be", "Be", "Be", "Te", "Te", "Te", "Te", "Be", "Be", "Be", "Be", "Te", "Te", "Te", "Te", "Be", "Be", "Be", "Be", "Te", "Te", "Te", "Te", "Sc", "Sc", "Te", "Sc", "Sc", "Sc", "Sc", "Ga", "Ga", "Ga", "Ga", "Ga", "Ga", "Ga", "Ga", "Sc", "Sc", "Sc", "Sc", "Sc", "Sc", "Sc", "Sc", "Ga", "Ga", "Ga", "Ga"], "cartesian_positions_angstrom": [[2.001, 4.021, -15.932], [2.002, 7.984, -15.932], [6.004, 4.006, -15.237], [6.004, 7.999, -15.236], [3.886, 2.0, -14.761], [3.895, 6.003, -14.759], [0.121, 2.0, -14.781], [0.107, 6.003, -14.78], [1.999, 8.001, -13.373], [1.999, 4.004, -13.374], [6.009, 4.0, -12.464], [6.009, 8.01, -12.464], [7.858, 6.005, -11.336], [4.154, 6.005, -11.34], [7.86, 2.002, -11.336], [4.151, 2.003, -11.34], [2.003, 2.002, -10.02], [2.003, 6.005, -10.022], [6.005, 6.004, -9.792], [6.005, 2.002, -9.793], [2.002, 4.004, -8.572], [2.002, 8.006, -8.571], [6.004, 8.006, -8.397], [6.004, 4.003, -8.397], [3.973, 4.002, -7.075], [0.031, 4.003, -7.075], [3.973, 0.0, -7.075], [0.031, 0.0, -7.075], [3.984, 6.004, -5.655], [3.984, 2.002, -5.654], [0.019, 6.004, -5.655], [0.019, 2.002, -5.655], [6.004, 2.001, -4.245], [6.004, 6.004, -4.245], [2.001, 2.001, -4.245], [2.001, 6.004, -4.245], [6.004, 4.002, -2.83], [6.004, 8.005, -2.83], [2.001, 4.002, -2.83], [2.001, 8.005, -2.83], [0.0, 0.0, -1.415], [0.0, 4.002, -1.415], [4.002, 0.0, -1.415], [4.002, 4.002, -1.415], [0.0, 2.001, 0.0], [0.0, 6.004, 0.0], [4.002, 2.001, 0.0], [4.002, 6.004, 0.0], [2.001, 6.004, 1.415], [2.001, 2.001, 1.415], [6.004, 6.004, 1.415], [6.004, 2.001, 1.415], [2.001, 8.005, 2.83], [2.001, 4.002, 2.83], [6.004, 8.005, 2.83], [6.004, 4.002, 2.83], [4.002, 4.002, 4.245], [4.002, 0.0, 4.245], [8.005, 4.002, 4.245], [8.005, 0.0, 4.245], [3.994, 6.013, 5.656], [3.994, 1.99, 5.656], [0.005, 6.013, 5.655], [0.006, 1.99, 5.655], [6.002, 1.974, 7.053], [6.002, 6.027, 7.054], [1.999, 1.978, 7.093], [1.999, 6.021, 7.092], [6.0, 3.999, 8.391], [1.997, 3.999, 8.47], [6.001, -0.003, 8.512], [1.998, -0.004, 8.551], [7.951, 3.997, 9.837], [4.048, 3.997, 9.833], [7.983, -0.005, 9.957], [4.017, -0.005, 9.954], [4.06, 5.924, 11.334], [7.939, 5.923, 11.338], [7.94, 2.069, 11.337], [4.06, 2.067, 11.333], [2.002, 3.996, 12.258], [5.994, 3.995, 12.306], [2.002, 7.997, 13.212], [3.927, 6.039, 14.52], [0.063, 6.043, 14.511], [0.063, 1.945, 14.51], [3.928, 1.948, 14.519], [2.0, 3.994, 14.998], [5.995, 3.994, 15.003], [5.988, 7.994, 15.103], [1.991, 7.994, 15.753], [7.975, 3.991, 16.676], [7.846, 7.994, 16.845], [4.022, 3.991, 16.693], [4.134, 7.993, 16.876], [5.99, 2.067, 17.361], [5.991, 5.915, 17.361], [2.011, 2.148, 17.44], [2.01, 5.834, 17.44], [8.005, 3.989, 19.523], [7.992, 7.992, 19.588], [3.997, 3.989, 19.636], [4.013, 7.992, 19.695], [5.874, 1.994, 20.264], [5.874, 5.984, 20.264], [2.141, 1.98, 20.276], [2.141, 5.998, 20.276]]}}], "notes_on_the_results": {"notes": ["in cell 1 the two interfaces together are rich in the semiconductor's anions, as the search could choose among a face's endings and add atoms; a real contact with fewer to draw on could have another barrier", "a negative interface energy may mean that the two crystals gain by reacting, or may come from where a free chemical potential was put in its range. The barrier is that of the arrangements found, and another search could give a different one", "the search could add or remove atoms at the chemical potentials given, as if from a reservoir, and the interface energy includes what that gained; had the two crystals been their only source, with pure elements left over, the same cells would give 0.31 J/m², or less if those elements reacted in turn"]}, "run_times": ["structure search with the learned potential PET-MAD, 6 runs (107 to 148 atoms): 399 to 669 s each on 16 vCPUs (AMD EPYC).", "r²SCAN relaxation in our DFT code (107 atoms): 125 s on 16 vCPUs (AMD EPYC).", "r²SCAN single point in our DFT code (107 atoms): 464 s on 16 vCPUs (AMD EPYC)."]}